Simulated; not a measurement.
{"formula": "Ba2Cu2CrF12", "space_group": "P-1", "property": "surface energy and work function", "of": {"face": "(1 -1 0)", "termination": "F, with F at 0.57 Å, F at 0.72 Å and Cu at 0.87 Å beneath it as cut"}, "method": {"name": "r²SCAN on a slab", "program": "dft", "known_error": "In our r²SCAN tests on four faces of Fe and Ni, work functions were 0.25 to 1.0 eV too low, and Fe's mean surface energy matched measurement; other magnets' are untested."}, "notes": ["The slab was started in the crystal's magnetic order, and no other was tried at the face.", "The surface stress is rough: in our test on one face of a metal, it went from 0.8 to 1.9 N/m with the mesh and the thickness.", "The moments are sizes, for each element's outermost atoms, however deep those lie. Each is within a sphere whose radius is about 0.4 of its atom's shortest bond, so a change in that bond at the face changes the value by that alone.", "The cut isn't flat, but goes round some atoms.", "The cut breaks 15.8 Ba–F (2.78 to 2.95 Å) and 3.2 Cu–F (1.99 Å) bonds per nm², for the two new faces together.", "The slab's atoms weren't shaken in DFT, so any distortion that orders the orbitals at the face may have been missed. In our tests with a U on six faces whose ions have a choice of orbitals, shaking lowered two surface energies, by 12 and 23%.", "The slab is bare and stoichiometric. A learned potential (PET-OMat) chose its cut and starting positions, from which r²SCAN relaxed it. A reconstruction may have been missed, and no other thickness was tried.", "The remaining notes are on the crystal's structure and ground state.", "Without a U, r²SCAN can turn an insulating oxide or halide with moments into a metal.", "r²SCAN can give a metal moments that are too large, or that the real one lacks, and can choose the wrong order."], "caution": "Some of these results are doubtful; see the notes after them.", "values": {"surface_energy_J_per_m2": 0.4, "work_function_eV": 6.91, "tensile_surface_stress_averaged_over_directions_N_per_m": 1.0, "outer_atoms_move_out_from_slab_middle_A": {"F": -0.32}, "moment_within_spheres_of_topmost_atoms_μB": {"Cu": 0.79, "Cr": 1.85}, "their_moment_within_spheres_in_the_crystal_μB": {"Cu": 0.93, "Cr": 2.1}}, "structure": {"cell": {"a": 5.255, "b": 6.916, "c": 7.333, "alpha": 64.81, "beta": 70.33, "gamma": 73.22}, "sites": [["Ba", "2i", 0.2088, 0.2945, 0.2718], ["Cu", "2i", 0.4492, 0.7218, 0.3306], ["Cr", "1a", 0, 0, 0], ["F", "2i", 0.0377, 0.7227, 0.0053], ["F", "2i", 0.0975, 0.8915, 0.2571], ["F", "2i", 0.245, 0.4625, 0.5477], ["F", "2i", 0.3292, 0.847, 0.5332], ["F", "2i", 0.3665, 0.0105, 0.8561], ["F", "2i", 0.4672, 0.407, 0.8629]], "relaxed_in": "r²SCAN", "starting_structure": "a guess, made by putting other elements into another crystal's structure, and relaxing or resizing it with learned potentials", "slab": {"atoms": 51, "thickness_A": 10.6, "surface_cell": {"a": 7.33, "b": 9.0, "gamma": 73.1}}}, "ground_state": {"method": "r²SCAN", "program": "dft", "energy_above_hull_meV_per_atom": 0, "magnetic_order": "ferrimagnetic", "kind_of_order_is_decided_in_this_method": false}, "notes_on_the_results": {"notes": ["In r²SCAN+U (U = 1 eV on Cr) the crystal has a gap of 0.06 eV. Here it's relaxed and cut without the U, which our slabs keep only for closed shells, or for magnets with a clear gap. The slab's d or f electrons may still have settled in other orbitals than the crystal's, which isn't checked directly.", "The remaining notes are on the crystal's structure and ground state.", "The ground state's Fermi level lies about 0.2 eV below a gap of about 0.8 eV, with 1 hole between them for every 17 atoms."]}, "run_times": {"this_property": ["The learned potential PET-OMat, first guess at the structure, which DFT may not use (17 atoms): 11 s on 4 vCPUs (AMD EPYC).", "The learned potential PET-OMat, screening and relaxations of candidate slabs, 5 runs: from 8 s (at most 96 atoms) to 8.1 min (at most 152 atoms, 7 faces) on 16 vCPUs (AMD EPYC), summing to 19 min.", "r²SCAN relaxation in a fixed cell, 2 runs (spin-polarised, cell with vacuum): 2.0 min (51 atoms, 20 k-points, 8 steps) and 2.5 min (34 atoms, 42 k-points, 9 steps) on 16 vCPUs.", "r²SCAN relaxation in a fixed cell (136 atoms, 12 k-points, spin-polarised, cell with vacuum, 6 steps): 31 min on 32 vCPUs (Intel Xeon).", "r²SCAN single point, 5 runs (spin-polarised): from 66 s (17 atoms, 912 k-points) to 5.0 min (17 atoms, 1,128 k-points) on 16 vCPUs, summing to 17 min.", "r²SCAN single point (136 atoms, 24 k-points, spin-polarised, cell with vacuum): 31 min on 32 vCPUs (Intel Xeon).", "r²SCAN single point with band energies (34 atoms, 88 k-points, bands at 29 k-points, spin-polarised, cell with vacuum): 3.8 min on 16 vCPUs (Intel Xeon).", "Together these used 45 vCPU-hours.", "These runs were for 3 cuts of its faces together."]}}